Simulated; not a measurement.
{"formula": "Ag2AlCr2S6", "space_group": "C2/m", "property": "electronic permittivity and Born charges", "method": {"name": "HSE06 perturbation theory, with the ions held, on the structure from r²SCAN, in its magnetic order", "program": "dft", "known_error": "In our tests of HSE06 on 15 magnetic insulators, beside four in which it gave no value or didn't finish, the electronic permittivity was typically 6% from the measured one, and no crystal's mean error was much over 10%, except in two compounds of Eu, whose values were 20 and 51% too high."}, "notes": ["HSE06, or a U, can also open a gap in a crystal that is really a metal, and an insulator's response then doesn't apply to it.", "The indices and the reflectance, at normal incidence, hold well below the gap and above the vibrations, and the polarisability is by Clausius and Mossotti's relation. A single permittivity is a mean over directions, and the single index and the reflectance follow from the mean electronic permittivity. The principal indices are listed lowest first, and the birefringence is their spread.", "Tensors have x along a and y in the plane of a and b, and a Born tensor is that of the atom at its site's listed position, with a row for each direction of the field. An element's sites are numbered in the structure's order.", "The structure's stability wasn't tested in HSE06.", "The remaining notes are on the crystal's structure and ground state.", "r²SCAN can give a metal moments that are too large, or that the real one lacks, and can choose the wrong order."], "caution": "Some of these results are doubtful; see the notes after them.", "values": {"electronic_permittivity": 7.93, "refractive_index": 2.82, "principal_refractive_indices": [2.451, 2.957, 3.007], "birefringence": 0.556, "reflectance_below_the_gap": 0.226, "electronic_polarisability_Å3_per_formula_unit": 37.3, "electronic_permittivity_tensor": [[8.74, 0, -0.01], [0, 9.04, 0], [-0.01, 0, 6.01]], "born_charges_e": [{"site": "Ag", "mean": 0.63, "tensor": [[0.37, 0, 0], [0, 0.45, 0], [0.03, 0, 1.07]]}, {"site": "Al", "mean": 2.86, "tensor": [[3.75, 0, 0.41], [0, 3.73, 0], [-0.52, 0, 1.11]]}, {"site": "Cr", "mean": 1.3, "tensor": [[2.51, 0, 1.2], [0, 0.84, 0], [0.51, 0, 0.54]]}, {"site": "S1", "mean": -0.69, "tensor": [[-1.09, 0, -0.44], [0, -0.4, 0], [-0.1, 0, -0.58]]}, {"site": "S2", "mean": -1.34, "tensor": [[-1.83, 0.18, -0.48], [0.2, -1.38, -0.12], [-0.09, 0.03, -0.8]]}]}, "structure": {"cell": {"a": 6.083, "b": 10.142, "c": 7.535, "beta": 105.76}, "sites": [["Ag", "4g", 0, 0.1671, 0], ["Al", "2c", 0, 0, 0.5], ["Cr", "4h", 0, 0.3496, 0.5], ["S", "4i", 0.3915, 0, 0.6934], ["S", "8j", 0.1083, 0.1694, 0.3251]], "relaxed_in": "r²SCAN", "starting_structure": "a calculated one from the Alexandria database"}, "ground_state": {"method": "r²SCAN", "program": "dft", "energy_above_hull_meV_per_atom": 87, "magnetic_order": "antiferromagnetic", "kind_of_order_is_decided_in_this_method": false}, "notes_on_the_results": {"notes": ["Those differ slightly, which adds to the error of any difference between the runs, and can by itself fail a check.", "The field's first k-mesh was too coarse, so HSE06's response is from a finer one.", "The crystal has no gap in r²SCAN, and a separate run found one of 0.32 eV in HSE06.", "Where the gap without exact exchange is narrow or closed, as it is here, HSE06's electronic permittivity can be far off.", "The remaining notes are on the crystal's structure and ground state.", "The magnetic order is undecided, since the lowest states are too close to rank with confidence.", "The ground state's bands, in r²SCAN, touch or overlap only slightly, and that functional can close a real gap."]}, "run_times": {"this_property": ["HSE06 single point (22 atoms, 24 k-points, spin-polarised): 3.0 min on 16 vCPUs (Intel Xeon).", "HSE06 DFPT permittivity and Born charges with their ground state (22 atoms, 24 k-points, spin-polarised): 2.3 h on 32 vCPUs (Intel Xeon).", "PBEsol+U single point, 12 runs (22 atoms, spin-polarised): from 18 s (12 k-points, light settings) to 49 s (32 k-points) on 4 vCPUs (Intel Xeon), summing to 6.0 min.", "PBEsol+U single point (22 atoms, 243 k-points, spin-polarised): 65 s on 16 vCPUs (Intel Xeon).", "PBEsol+U search for the lowest filling of the orbitals, 2 runs (22 atoms, 9 k-points, spin-polarised, light settings): 9 to 11 s each on 4 vCPUs (Intel Xeon).", "PBEsol+U single point with band energies (22 atoms, 243 k-points, bands at 163 k-points, spin-polarised): 63 s on 16 vCPUs (Intel Xeon).", "HSE06 DFPT permittivity and Born charges with their ground state (22 atoms, 108 k-points, further k-points of its own for the field's response, spin-polarised): 2.2 h on 32 vCPUs (Intel Xeon).", "Together these used 147 vCPU-hours."]}}